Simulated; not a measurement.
{"material": "amorphous Sb₂₁Se₇₉", "nominal_atomic_percent": {"Sb": 21.0, "Se": 79.0}, "how_its_cells_were_made": "A learned potential (a NEP) made 4 melts of about 100 atoms. Molecular dynamics on the forces of r²SCAN+rVV10, by our DFT code at Γ and a low cutoff, cooled them from 1200 to 300 K at 14 K/ps, under 0.3 GPa. The same functional and build, without spin, then relaxed each glass's atoms and volume at 0 K. The load was chosen to bring six trial glasses near their measured densities when a learned potential cooled them. So fast a quench leaves more disorder than a real glass has, and keeps some of its melt's bonds. The composition may really crystallise or unmix.", "cell": "Number 3 of 4. One cell's values scatter about the glass's.", "atoms_in_the_cell": {"Sb": 22, "Se": 81}, "structure": {"method": "A quench on DFT's forces, last relaxed in r²SCAN+rVV10 by our DFT code.", "cubic_cell_side_angstrom": 14.804, "positions_angstrom": {"Sb": [[2.09, 2.85, 14.1], [14.17, 6.47, 10.08], [6.35, 11.31, 5.45], [6.42, 9.91, 8.88], [1.25, 14.17, 9.36], [2.78, 6.45, 11.57], [4.6, 1.13, 8.49], [13.0, 11.71, 3.35], [9.33, 13.75, 6.55], [5.18, 0.11, 4.87], [0.63, 0.69, 2.42], [12.98, 12.71, 7.51], [9.42, 8.09, 10.98], [2.13, 9.39, 8.67], [13.24, 10.42, 11.22], [13.54, 4.11, 3.11], [6.3, 4.26, 11.81], [1.21, 14.08, 5.6], [4.99, 14.43, 12.44], [6.41, 3.73, 3.88], [14.59, 8.87, 5.72], [1.1, 13.92, 13.08]], "Se": [[5.03, 4.01, 14.06], [12.65, 4.61, 13.51], [10.91, 8.77, 3.51], [4.3, 1.74, 11.04], [4.09, 4.51, 4.73], [2.76, 12.74, 11.58], [6.98, 9.26, 3.95], [4.22, 9.14, 10.15], [14.62, 1.84, 0.24], [7.33, 3.0, 6.27], [7.65, 0.32, 8.15], [8.52, 11.93, 1.21], [11.19, 4.51, 8.21], [13.07, 1.26, 12.12], [14.15, 0.23, 7.68], [7.72, 10.06, 11.12], [1.1, 8.85, 13.81], [0.65, 1.35, 11.6], [6.72, 6.88, 12.04], [13.84, 12.82, 10.54], [4.08, 9.95, 13.72], [2.17, 2.11, 8.15], [8.28, 6.57, 9.14], [4.05, 7.54, 5.59], [3.17, 9.64, 6.27], [11.69, 6.92, 2.35], [0.5, 10.92, 4.29], [13.56, 1.68, 3.92], [10.85, 13.58, 8.65], [11.96, 8.78, 5.62], [0.72, 7.22, 3.91], [9.0, 1.55, 3.78], [13.97, 13.41, 1.63], [10.64, 2.4, 5.27], [11.33, 3.16, 0.12], [1.57, 6.82, 8.59], [6.68, 1.13, 14.07], [5.48, 3.48, 7.66], [6.4, 7.82, 5.72], [0.89, 9.47, 11.51], [10.2, 13.11, 2.38], [7.24, 13.69, 9.99], [0.41, 5.11, 4.89], [5.44, 12.28, 9.41], [3.69, 10.85, 2.33], [9.08, 3.76, 14.77], [8.47, 1.21, 12.53], [13.42, 5.16, 7.93], [9.91, 6.39, 7.49], [6.91, 7.75, 14.22], [1.96, 3.65, 1.83], [11.62, 4.67, 11.47], [3.28, 13.54, 3.86], [10.51, 9.85, 9.34], [3.7, 5.99, 14.03], [9.52, 12.56, 12.39], [0.77, 4.78, 11.54], [3.64, 5.2, 2.5], [12.0, 2.37, 10.48], [2.31, 1.68, 5.84], [0.7, 10.8, 0.17], [9.8, 11.09, 14.22], [4.45, 5.04, 10.18], [3.18, 0.35, 14.38], [8.66, 5.45, 1.53], [12.57, 8.69, 14.1], [9.92, 0.58, 1.84], [10.21, 14.66, 13.28], [4.27, 8.98, 1.07], [5.53, 1.56, 2.76], [9.04, 7.41, 0.27], [2.52, 12.84, 7.44], [8.56, 11.29, 6.87], [12.77, 9.29, 8.89], [13.03, 10.91, 14.7], [11.24, 4.48, 4.4], [4.9, 12.59, 1.08], [12.21, 13.5, 5.09], [5.94, 11.35, 14.21], [7.12, 13.31, 4.05], [13.59, 7.6, 1.14]]}}, "density": {"method": "The volume that r²SCAN+rVV10 gave in our DFT code, after its own quench.", "known_error": "It wasn't checked against measurements of glasses with Sb or Te.", "g_per_cm3": 4.64}, "thermal_conductivity": {"method": "Calculated by the harmonic theory of Allen and Feldman, in r²SCAN+rVV10 without spin, by our plane-wave PAW DFT code. That relaxed the cell's atoms again at its volume, to 0.003 eV/Å, and found its force constants by perturbation theory, at 300 eV and Γ. They were interpolated to 4×4×4 wavevectors, with the long-ranged forces of the Born charges. A mode's diffusivity sums its couplings to the others by the heat flux, and we gave that sum's delta function a Gaussian's standard deviation of 0.32 meV, which is four spacings of the lower half of the modes. The modes have Bose–Einstein statistics, and the structure is frozen at every temperature. Anharmonicity, the long free paths of sound waves, any electrons' heat and a film's interfaces are left out.", "known_error": "It usually reads low, and it failed its check on changes. For about 35 chalcogenide glasses and films at room temperature, it gave a median of about 0.75 of the measured value, and 0.6 to 1.15 for eight in ten. Most bulk selenides read about 0.7, as did Ge₂Sb₂Te₅, the best-measured film, while one laboratory's films and two Te-rich glasses mostly read high. It followed the changes among bulk Ge–Ga–Se glasses, but among like tellurides it did worse than assuming none. Other temperatures are unchecked, and many such glasses soften or crystallise below 600 K. Those checks were on cells that learned potentials had cooled, and none has tested cells that DFT cooled.", "at_300_k_w_per_m_k": 0.134, "along_x_y_and_z_at_300_k_w_per_m_k": [0.149, 0.129, 0.125], "by_temperature_w_per_m_k": {"100 K": 0.124, "150 K": 0.13, "200 K": 0.132, "250 K": 0.134, "300 K": 0.134, "400 K": 0.135, "500 K": 0.135, "600 K": 0.135}}, "dielectric_response": {"method": "Perturbation theory in r²SCAN+rVV10 by our DFT code, on one shifted k-point, with the ions' part from the harmonic modes at Γ. One soft mode can dominate that part in a cell.", "known_error": "These weren't checked against measurements, and defect levels in a quenched cell's gap can inflate them. In 99 chalcogenide cells the electronic constant was a median 6% above that of a method in VASP, and the static one 9%.", "electronic_dielectric_constant": 8.71, "static_dielectric_constant": 15.7, "mean_born_charges_e": {"Sb": 2.79, "Se": -0.76}}, "run_times": ["r²SCAN+rVV10 relaxation, perturbation theory with a field and Allen–Feldman sums in our DFT code (103 atoms): 5,794 s on 16 vCPUs (Intel Xeon)."]}